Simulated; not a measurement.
{"property": "binding energies and charge levels of a defect pair", "host": "zinc-blende BAs", "formula": "BAs", "space_group": "F-43m", "defect": "C on a site of As next to a vacancy of B", "symbol": "C_As–v_B", "method": "The defects' values and the gaps are calculated by DFT, and not measured. The main ones are the hybrid HSE06's, with r²SCAN's beside them where those were obtained. The program is the DFT code, a plane-wave PAW code, at 420 eV, with one mean-value k-point in each supercell. In every functional the cell is held at r²SCAN's lattice, and the host's sites and the distances between them are r²SCAN's. At each charge r²SCAN relaxed many starts in the small cell (sites, bonds made or broken, spins and random moves), and the best of those in the main cell. HSE06 then relaxed the best few at the charges that might be stable, with further starts where a carrier might settle on one atom. In the main cell the lowest states' energies add r²SCAN's change from that k-point to a 2×2×2 mesh. Charged cells have Kumagai and Oba's correction (Phys. Rev. B 89, 195205), by our own code, with the static permittivity. Band edges are the perfect crystal's in the same functional, a hybrid's from a coarse mesh plus r²SCAN's change to a fine one, and they aren't shifted to the measured gap. As a check of the size, r²SCAN's lowest structures were relaxed again in the large cell. There is no spin–orbit coupling, dispersion term or vibrational energy. Each run's spin is collinear and fixed. Open shells with no net spin were tried only on dangling bonds in a covalent crystal, or where some moments had turned over by themselves. Holes on separate anions were mostly tried only with parallel spins, so their net spin is undecided.", "known_error": "Against 60 measured levels of pairs, most of them in Si and none a deep one in an oxide, this method's HSE06 missed by 0.09 eV on average and by at most 0.42, so close levels or spins may be in the wrong order, and 14 of the 60 came out metastable or at or beyond a band's edge. Against 18 measured binding energies HSE06 missed by 0.21 eV on average and by at most 0.74, nearly always binding too strongly. Other functionals' values weren't checked against measurements. Levels in wide-gap oxides and nitrides are probably less sure, since they move with the share of exact exchange. The large cell moved about 95% of r²SCAN's levels and bindings by 0.09 eV or less, though it tends to move a layered host's further. Searching 61 defects again, with three times the random moves, found a lower state in HSE06 for 5 of them, by 0.2 to 0.5 eV, and at 7 of 183 stable charges.", "definitions": "The two parts are nearest neighbours of their kinds of site, and an interstitial lies beside its partner or on an atom beside it. A binding energy is the separate parts' energy less the pair's, so it's positive where they attract. At a fixed charge the parts share it in the cheapest way that their counted states allow, which may leave a hole (h⁺) or an electron (e⁻) to the crystal. At a given Fermi level each has its own stable charge, and electrons come and go at that level. A neutral defect is the lowest of its neutral state and its charged ones with their carriers given to the crystal, at the band's edge or self-trapped. Each charge has the lowest sites, shape and spin that were found for it, so a level may join states on unlike sites. Levels are thermodynamic. Stable charges, structures and unlabelled values are HSE06's. A level at or just beyond an edge is of a localised state, and may lie inside the real gap, above all where HSE06's is too narrow. Another functional's values are for the same charges, from its own valence band, and may lie outside its own gap. They're left out where no such state was obtained in it, or its lowest isn't counted. A state isn't counted if a carrier has over 30% of its weight spread on the far half of the atoms, so shallow, hydrogen-like levels are missing, and such a donor or acceptor shows as charged across the gap. Nor is one in which the host breaks down at an extreme charge, by joining its anions with more holes than the parts bring or by further atoms leaving their sites, though most that have a milder charge's shape do count, as do most pairs with v_O at +2. Such states weren't searched in full. A state's energy is its cell's less the perfect cell's, with its electrons exchanged at the valence band's top and no reservoir for its atoms. Its nearest atoms are in Å from its middle. An atom's moment is the spin in its share of the cell, which can be a neighbour's dangling bond's. A small v is a vacancy.", "notes_with_values_in_HSE06_unless_they_name_another_method": ["Some of these results are doubtful; see the notes after them."], "band_gap_eV": {"HSE06": 1.83, "r2SCAN": 1.38}, "binding_energies": {"at_fixed_charge": [{"reaction": "C_As(-1) + v_B(0) + h⁺ → C_As–v_B(0)", "binding_eV": {"HSE06": 1.0}}, {"reaction": "C_As(-1) + v_B(0) → C_As–v_B(-1)", "binding_eV": {"HSE06": 0.41, "r2SCAN": 0.4, "r2SCAN_in_the_large_cell": 0.37}}, {"reaction": "C_As(-1) + v_B(-1) → C_As–v_B(-2)", "binding_eV": {"HSE06": 0.05, "r2SCAN": 0.06, "r2SCAN_in_the_large_cell": 0.03}}, {"reaction": "C_As(-1) + v_B(-2) → C_As–v_B(-3)", "binding_eV": {"HSE06": -0.37, "r2SCAN": -0.36, "r2SCAN_in_the_large_cell": -0.36}}], "by_fermi_level_in_HSE06": [{"fermi_level": "the valence band's top", "reaction": "C_As(-1) + v_B(0) → C_As–v_B(0) + e⁻", "binding_eV": {"HSE06": 1.0}}, {"fermi_level": "mid-gap", "reaction": "C_As(-1) + v_B(-1) → C_As–v_B(-1) + e⁻", "binding_eV": {"HSE06": 0.25}}, {"fermi_level": "the conduction band's bottom", "reaction": "C_As(-1) + v_B(-3) → C_As–v_B(-3) + e⁻", "binding_eV": {"HSE06": -0.65}}], "between_neutral_defects_in_HSE06": {"binding_eV": {"HSE06": 1.0}, "with_their_carriers_in_the_crystal": ["C_As(-1)"]}}, "stable_charges_in_HSE06": [0, -1, -2, -3], "charge_transition_levels": [{"transition": "(0/-1)", "above_valence_band_eV": {"HSE06": 0.59, "r2SCAN": 0.39, "r2SCAN_in_the_large_cell": 0.41}, "below_conduction_band_in_HSE06_eV": 1.23}, {"transition": "(-1/-2)", "above_valence_band_eV": {"HSE06": 1.11, "r2SCAN": 0.82, "r2SCAN_in_the_large_cell": 0.8}, "below_conduction_band_in_HSE06_eV": 0.71}, {"transition": "(-2/-3)", "above_valence_band_eV": {"HSE06": 1.55, "r2SCAN": 1.28, "r2SCAN_in_the_large_cell": 1.28}, "below_conduction_band_in_HSE06_eV": 0.28}], "parts_alone": {"C_As": {"stable_charges_in_HSE06": [-1], "charge_transition_levels": []}, "v_B": {"stable_charges_in_HSE06": [0, -1, -2, -3], "charge_transition_levels": [{"transition": "(0/-1)", "above_valence_band_eV": {"HSE06": 0.76, "r2SCAN": 0.48, "r2SCAN_in_the_large_cell": 0.46}, "below_conduction_band_in_HSE06_eV": 1.07}, {"transition": "(-1/-2)", "above_valence_band_eV": {"HSE06": 1.13, "r2SCAN": 0.86, "r2SCAN_in_the_large_cell": 0.89}, "below_conduction_band_in_HSE06_eV": 0.7}, {"transition": "(-2/-3)", "above_valence_band_eV": {"HSE06": 1.55, "r2SCAN": 1.31, "r2SCAN_in_the_large_cell": 1.31}, "below_conduction_band_in_HSE06_eV": 0.28}], "levels_at_or_just_beyond_an_edge_in_HSE06": [{"transition": "(+1/0)", "above_valence_band_eV": {"HSE06": -0.03, "r2SCAN": -0.1, "r2SCAN_in_the_large_cell": -0.04}, "below_conduction_band_in_HSE06_eV": 1.86}]}}, "states": [{"method": "HSE06, with r²SCAN's change to the finer mesh in its energy", "charge": 2, "stable_for_fermi_levels_eV": null, "net_spin_μB": 0, "structure": "One C lies 0.54 Å from a 4-fold site of As, with 3 B at 1.63 Å. A 4-fold site of B is empty, 2.61 Å from the C.", "energy_eV": {"HSE06": 4767.432}, "of_which_Kumagai_Oba_correction_eV": 0.168}, {"method": "HSE06, with r²SCAN's change to the finer mesh in its energy", "charge": 1, "stable_for_fermi_levels_eV": null, "net_spin_μB": 1, "structure": "One C lies 0.48 Å from a 4-fold site of As, with 3 B at 1.63 Å. A 4-fold site of B is empty, 2.55 Å from the C. Its largest moments, in μB, are 0.61 on C.", "energy_eV": {"HSE06": 4767.324}, "of_which_Kumagai_Oba_correction_eV": -0.045}, {"method": "HSE06, with r²SCAN's change to the finer mesh in its energy", "charge": 0, "stable_for_fermi_levels_eV": [0.0, 0.59], "net_spin_μB": 2, "structure": "One C lies 0.52 Å from a 4-fold site of As, with 3 B at 1.62 to 1.63 Å. A 4-fold site of B is empty, 2.59 Å from the C. Its largest moments, in μB, are 0.40 on As, 0.36 on As and 0.36 on As.", "energy_eV": {"HSE06": 4767.18}, "of_which_Kumagai_Oba_correction_eV": 0, "nearest_atoms": ["C 0.75 -0.75 -0.75", "B -0.49 -1.49 -1.49", "B 1.49 -1.49 0.49", "B 1.49 0.49 -1.49", "As -1.95 1.94 -0.41", "As 0.41 1.94 1.95", "As -1.95 -0.41 1.95"], "next_state_found": {"method": "HSE06, with r²SCAN's change to the finer mesh in its energy", "higher_by_eV": {"HSE06": 0.27}, "net_spin_μB": 0, "structure": "One C lies 0.52 Å from a 4-fold site of As, with 3 B at 1.62 Å. A 4-fold site of B is empty, 2.60 Å from the C."}}, {"method": "HSE06, with r²SCAN's change to the finer mesh in its energy", "charge": -1, "stable_for_fermi_levels_eV": [0.59, 1.11], "net_spin_μB": 3, "structure": "One C lies 0.48 Å from a 4-fold site of As, with 3 B at 1.63 Å. A 4-fold site of B is empty, 2.55 Å from the C. Its largest moments, in μB, are 0.61 on C, 0.40 on As, 0.37 on As and 0.37 on As.", "energy_eV": {"HSE06": 4767.774}, "of_which_Kumagai_Oba_correction_eV": 0.267, "nearest_atoms": ["C 0.74 -0.74 -0.74", "B -0.47 -1.51 -1.51", "B 1.51 -1.51 0.47", "B 1.51 0.47 -1.51", "As 0.41 1.93 1.94", "As -1.94 1.93 -0.41", "As -1.93 -0.42 1.93"], "next_state_found": {"method": "HSE06, with r²SCAN's change to the finer mesh in its energy", "higher_by_eV": {"HSE06": 0.02}, "net_spin_μB": 1, "structure": "One C lies 0.49 Å from a 4-fold site of As, with 3 B at 1.63 Å. A 4-fold site of B is empty, 2.56 Å from the C. Its largest moments, in μB, are -0.58 on C, 0.38 on As, 0.38 on As and 0.34 on As. With opposed moments it may be a broken-symmetry stand-in, in which case the true spin state and the gaps to other spins may differ."}}, {"method": "HSE06, with r²SCAN's change to the finer mesh in its energy", "charge": -2, "stable_for_fermi_levels_eV": [1.11, 1.55], "net_spin_μB": 2, "structure": "One C lies 0.49 Å from a 4-fold site of As, with 3 B at 1.63 Å. A 4-fold site of B is empty, 2.56 Å from the C. Its largest moments, in μB, are 0.60 on C, 0.28 on As and 0.28 on As.", "energy_eV": {"HSE06": 4768.887}, "of_which_Kumagai_Oba_correction_eV": 0.804, "nearest_atoms": ["C 0.74 -0.74 -0.74", "B -0.48 -1.51 -1.50", "B 1.50 -1.51 0.48", "B 1.51 0.48 -1.51", "As -1.89 -0.41 1.89", "As 0.39 1.95 1.86", "As -1.86 1.95 -0.39"], "next_state_found": {"method": "HSE06, with r²SCAN's change to the finer mesh in its energy", "higher_by_eV": {"HSE06": 0.32}, "net_spin_μB": 0, "structure": "One C lies 0.50 Å from a 4-fold site of As, with 3 B at 1.62 to 1.63 Å. A 4-fold site of B is empty, 2.57 Å from the C."}}, {"method": "HSE06, with r²SCAN's change to the finer mesh in its energy", "charge": -3, "stable_for_fermi_levels_eV": [1.55, 1.83], "net_spin_μB": 1, "structure": "One C lies 0.48 Å from a 4-fold site of As, with 3 B at 1.63 Å. A 4-fold site of B is empty, 2.55 Å from the C. Its largest moments, in μB, are 0.60 on C.", "energy_eV": {"HSE06": 4770.436}, "of_which_Kumagai_Oba_correction_eV": 1.607, "nearest_atoms": ["C 0.74 0.74 0.74", "B -0.48 1.50 1.50", "B 1.50 -0.48 1.50", "B 1.50 1.50 -0.48", "As -1.87 -1.87 0.40", "As -1.88 0.41 -1.87", "As 0.41 -1.88 -1.87"]}, {"method": "HSE06, with r²SCAN's change to the finer mesh in its energy", "charge": -4, "stable_for_fermi_levels_eV": null, "net_spin_μB": 0, "structure": "One C lies 0.48 Å from a 4-fold site of As, with 3 B at 1.58 to 1.59 Å. A 4-fold site of B is empty, 2.55 Å from the C.", "energy_eV": {"HSE06": 4772.938}, "of_which_Kumagai_Oba_correction_eV": 2.675}], "search": {"charges_tried": [-6, -5, -4, -3, -2, -1, 0, 1, 2, 3, 4], "r2SCAN_relaxations_in_the_small_cell": 503, "r2SCAN_relaxations_in_the_main_cell": 87, "HSE06_relaxations": 10}, "host_crystal": {"lattice": "relaxed in r²SCAN", "primitive_cell_Å": ["2.3919 -2.3919 0.0000", "-2.3919 0.0000 -2.3919", "2.3919 2.3919 0.0000"], "atoms_Å": ["B 0.0000 0.0000 0.0000", "As 1.1960 -1.1960 -1.1960"], "static_permittivity_in_r2SCAN_xx_yy_zz": [9.4, 9.4, 9.4], "supercells": {"small": {"atoms": 64, "nearest_image_Å": 9.6}, "main": {"atoms": 216, "nearest_image_Å": 14.4, "matrix": [[-3, 0, 3], [-3, 0, -3], [-3, -6, -3]], "k_point": [0.23, -0.23, -0.25]}, "large": {"atoms": 512, "nearest_image_Å": 19.1}}}, "notes_on_the_results": {"notes_with_values_in_HSE06_unless_they_name_another_method": ["C_As–v_B(-1) has another spin within 0.1 eV, so its spin is undecided.", "v_B(-1) has another spin within 0.1 eV, so its spin is undecided."]}, "run_times": ["search of many r²SCAN relaxations, four at a time, in the small cell, 16 runs (63 to 64 atoms): 371 to 1,318 s each on 16 vCPUs (AMD EPYC, Intel Xeon).", "r²SCAN relaxation, in the main cell, 89 runs: 4 to 13 s each on one H100.", "HSE06 band edges, in the primitive cell (2 atoms): 8 s on 32 vCPUs (AMD EPYC).", "r²SCAN band edges, in the primitive cell, 2 runs (2 atoms): 6 to 22 s each on 32 vCPUs (AMD EPYC).", "HSE06 relaxation, in the main cell, 11 runs: 8 to 24 s each on one H100.", "r²SCAN single point, in the main cell on 2×2×2 k-points, 28 runs: 6 to 14 s each on one H100.", "r²SCAN single point, in the main cell, 10 runs: 4 to 5 s each on one H100.", "r²SCAN relaxation, in the large cell, 7 runs: 9 to 21 s each on one H100."]}